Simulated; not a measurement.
{"formula": "SrLaCrO4", "space_group": "I4mm", "property": "Bader charges", "method": {"name": "r²SCAN+U (U = 1 eV on Cr), with Bader's analysis of the density", "program": "our DFT code", "known_error": "In our tests on over 100 crystals, our DFT code's and VASP's mean charges of an element differed by 0.01 e in the median, and by about 0.3 e at most, in perchlorates, where our DFT code's match a calculation with all the electrons."}, "notes": ["Sites are numbered by element in the order of the structure's list, and are given only where an element's atoms differ by 0.05 e or more.", "A Bader charge is not an oxidation state: in a salt it's usually smaller, and in an alloy it also counts how the atoms share the space.", "Our own script averages the atoms' charges, and gives any maximum of the density on a bond between two like atoms of a non-metal or metalloid to those atoms.", "The remaining notes are on the crystal's structure and ground state.", "In our tests on oxides, the gap in r²SCAN with a U missed measured ones by 0.5 eV on average, and was about as often too wide as too narrow.", "r²SCAN+U can choose the wrong magnetic order, or give one to a crystal that really has none."], "structure": {"cell": {"a": 3.871, "c": 12.416}, "sites": [["Sr", "2a", 0, 0, 0], ["La", "2a", 0, 0, 0.2824], ["Cr", "2a", 0, 0, 0.6387], ["O", "2a", 0, 0, 0.4724], ["O", "2a", 0, 0, 0.804], ["O", "4b", 0, 0.5, 0.1458]], "relaxed_in": "r²SCAN+U (U = 1 eV on Cr)", "starting_structure": "a calculated one, made by putting other elements into a structure from the Materials Project or the Crystallography Open Database and relaxing it with the learned potential PET-OMat"}, "values": {"mean_charges_e": {"Sr": 1.58, "La": 2.09, "Cr": 1.84, "O": -1.38}, "charges_of_unlike_sites_e": {"O1": -1.42, "O2": -1.4, "O3": -1.35}, "mean_basin_volumes_Å3": {"Sr": 15.8, "La": 18.2, "Cr": 7.3, "O": 12.9}}, "ground_state": {"method": "r²SCAN+U", "program": "our DFT code", "energy_above_hull_meV_per_atom": 0, "magnetic_order": "antiferromagnetic"}, "run_times": {"this_property": ["Our DFT code, r²SCAN+U single point with Bader charges (14 atoms, 200 k-points, spin-polarised): 10 s on 16 vCPUs (AMD EPYC)."]}}